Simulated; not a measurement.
{"formula": "K2NpSnCl8", "space_group": "P2/m", "property": "magnetic ground state among collinear orders", "method": {"name": "r²SCAN+rVV10", "program": "dft", "known_error": "On compounds of Ce, Yb and the actinides in our tests, it told rightly whether a magnet has a net moment or is an antiferromagnet in 29 of 41, and gave moments to 30 of 43 that have no magnetic order."}, "notes": ["The moments are spins alone, and a site's is that within a sphere whose radius is about 0.4 of its atom's shortest bond.", "A partly filled 5f shell has several states in r²SCAN, and a calculation can end in one that is up to 0.1 eV per atom above the lowest, with another gap and another ranking of the magnetic orders.", "The moments on neptunium are the spins alone, without the orbital moment, which opposes the spin and is usually as large or larger. The real moments on neptunium, and their order, may be quite different, or they may vanish.", "r²SCAN puts the filled 5f levels of neptunium too high and the empty ones too low, so the real gap may be much wider than r²SCAN's, as it was by 1.5 to 2 eV in our tests of three dioxides."], "caution": "Some of these results are doubtful; see the notes after them.", "values": {"magnetic_order": "ferromagnetic", "kind_of_order_is_decided_in_this_method": false, "net_moment_μB_per_formula_unit": 3.0, "magnetisation_T": 0.091, "site_moments_μB": {"Np": 2.87}}, "structure": {"cell": {"a": 6.181, "b": 8.649, "c": 7.212, "beta": 90.63}, "sites": [["K", "2i", 0, 0.2535, 0], ["Np", "1g", 0.5, 0, 0.5], ["Sn", "1h", 0.5, 0.5, 0.5], ["Cl", "2m", 0.2778, 0, 0.1927], ["Cl", "2n", 0.2587, 0.5, 0.1888], ["Cl", "4o", 0.2608, 0.2258, 0.6293]], "relaxed_in": "r²SCAN+rVV10", "starting_structure": "a calculated one from the Alexandria database"}, "ground_state": {"method": "r²SCAN+rVV10", "program": "dft", "energy_above_hull_meV_per_atom": null}, "notes_on_the_results": {"notes": ["The lowest orders that were compared lie within 1 meV per magnetic atom of each other, so in this method the crystal would order only below about 10 K, if at all, unless other pairs of spins couple more strongly.", "The magnetic order is undecided, since the lowest states are too close to rank with confidence. One of them has opposed spins and no net moment, and the values are for another.", "This is the lowest state found from nine collinear starts. With the full k-points, and relaxed only where that promised a gain, the best other state, in which the share of Np–Np pairs that are opposed is all at 6.18 Å, all at 7.21 Å and none at 8.65 Å, lies within 0.1 meV per Np of it.", "The f electrons can settle in several states here, and a plain start needn't reach the lowest. So after a first relaxation and search of the magnetic orders, the DFT code searched for it, on coarse settings and with no symmetry imposed. The r²SCAN+rVV10 structure and order were then found again, starting from that search's orbitals. A lower state may still exist, as in a larger cell. The starts and orders that this record tells of are the second search's. Each search of the orbitals was also tried with a negligible U, of 10⁻⁶ eV, which can change where it ends. The crystal isn't compared with competing phases, since their orbitals weren't searched in that way. The ground state wasn't run with spin–orbit coupling, since such a run can't be started from chosen orbitals here."]}}